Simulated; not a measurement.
{"material": "MoTe₂ on InSe", "family": "stacked monolayers of unlike semiconductors", "design": {"first": "InSe", "second": "MoTe2"}, "what": "The band offsets of one monolayer on another. The barrier for an electron is the second sheet's conduction edge less the first's, and for a hole the first's valence edge less the second's. Where a sheet's two faces are of different elements, the one named last faces the other sheet. A polar sheet's free structure may be given either way up. No sheet's stability was tested. Structures are Cartesian, in Å.", "method": "Each free sheet is relaxed in r²SCAN+rVV10 within its structure type, after a rough relaxation in PBEsol. Its band edges against the vacuum are HSE06's, with r²SCAN's shift by spin–orbit coupling. A slightly strained common cell, relaxed in r²SCAN+rVV10, adds the dipole that joining makes. It stands for a twisted or incommensurate stack, on which the spacing and binding depend. The sheets' mixing of states and screening of each other are left out, as are excitons, and an alloy is one ordered cell. All is in VASP, without spin polarisation.", "check_against_measurements": {"summary": "No barrier for electrons was scored against a measurement in this family. Five between dichalcogenides of Mo, W or Pt were missed by 0.07 eV on average (Baranowski 2017, Li 2021, Catanzaro 2023, Zhao 2024, Zhang 2025). The one that was found for another sheet, from MoS₂ into BN, is converted from two measurements for holes that disagree (Xing 2020, Huberich 2026), and the calculation is 1.3 eV under their mean. The barrier for holes failed its check, mostly through doubtful measurements that it missed by up to 2.8 eV, as from WSe₂ into SnS₂ (Zribi 2019). It was 0.4 to 0.5 eV too small into BN from three dichalcogenides (Ulstrup 2019, Sushko 2020, Magorrian 2022), and 0.4 too large from MoSe₂ into PbI₂ (Xiao 2020). From WS₂ into GaS it is 0.97 eV, against 0.58 for stoichiometric GaS and 0.92 for a sulphur-poor film (Lu 2021). The least change below is a guess from those misses. No binding energy was checked.", "properties": {"barrier for electrons": {"bar": "unchecked", "least_change_taken_as_resolved": "0.6 eV"}}, "failed": {"barrier for holes": "an error in a change of 1.12 eV, against a bar of 0.35 and 1.07 for predicting no change, mostly through three doubtful measurements among nine"}}, "caution": "Some of these results are doubtful; see the notes after them.", "first": {"name": "InSe", "formula": "InSe", "structure_type": "like GaSe, with pairs of bonded cations", "edges_against_the_facing_vacuum_eV": {"r2SCAN": {"valence": -6.247, "conduction": -4.191}, "HSE06": {"valence": -6.51, "conduction": -4.098}, "HSE06_with_spin_orbit_shift": {"valence": -6.481, "conduction": -4.092}}, "edges_in_this_cell's_zone": ["0.26 Å⁻¹ from Γ", "Γ"], "gap_eV": 2.388, "least_direct_gap_eV": 2.426, "vacuum_rise_from_far_to_facing_side_eV": 0.0, "before_relaxing": {"symbols": ["Se", "In", "In", "Se"], "cell": [[4.0348, 0.0, 0.0], [-2.0174, 3.494239, 0.0], [0.0, 0.0, 19.238218]], "positions": [[0.0, 2.329493, 7.0], [0.0, 0.0, 8.199109], [0.0, 0.0, 11.039109], [0.0, 2.329493, 12.238218]]}, "relaxed": {"symbols": ["Se", "In", "In", "Se"], "cell": [[4.011502, 0.0, 0.0], [-2.005751, 3.474063, 0.0], [0.0, 0.0, 19.338105]], "positions": [[-0.0, 2.316042, 7.0], [-0.0, 0.0, 8.276036], [-0.0, 0.0, 11.062069], [-0.0, 2.316042, 12.338105]]}}, "second": {"name": "MoTe2", "formula": "MoTe2", "structure_type": "trigonal prisms, like MoS₂", "edges_against_the_facing_vacuum_eV": {"r2SCAN": {"valence": -5.036, "conduction": -3.867}, "HSE06": {"valence": -5.216, "conduction": -3.713}, "HSE06_with_spin_orbit_shift": {"valence": -5.084, "conduction": -3.716}}, "edges_in_this_cell's_zone": ["K", "K"], "gap_eV": 1.367, "least_direct_gap_eV": 1.367, "vacuum_rise_from_far_to_facing_side_eV": 0.0, "before_relaxing": {"symbols": ["Te", "Mo", "Te"], "cell": [[3.5894, 0.0, 0.0], [-1.7947, 3.108512, 0.0], [0.0, 0.0, 17.58497]], "positions": [[0.0, 2.072341, 7.0], [0.0, 0.0, 8.792485], [0.0, 2.072341, 10.58497]]}, "relaxed": {"symbols": ["Te", "Mo", "Te"], "cell": [[3.542262, 0.0, 0.0], [-1.771131, 3.067689, 0.0], [0.0, 0.0, 17.591053]], "positions": [[-0.0, 2.045126, 7.0], [-0.0, 0.0, 8.795526], [-0.0, 2.045126, 10.591053]]}}, "alignment": "type II, with electrons in InSe and holes in MoTe₂, 1.08 eV apart", "barriers_from_first_into_second_eV": {"electron": 0.29, "hole": -1.311}, "stack": {"principal_strains": [[0.0099, 0.0099], [-0.0096, -0.0096]], "spacing_A": 3.722, "rigid_binding_meV_per_A2": 14.11, "rise_of_second_sheet_by_the_dipole_eV": -0.086, "before_relaxing": {"symbols": ["Se", "In", "In", "Se", "Se", "In", "In", "Se", "Se", "In", "In", "Se", "Te", "Mo", "Te", "Te", "Mo", "Te", "Te", "Mo", "Te", "Te", "Mo", "Te"], "cell": [[7.016657, 0.0, 0.0], [-3.508328, 6.076602, 0.0], [0.0, 0.0, 26.358158]], "positions": [[2.338885, 4.051068, 7.0], [-0.0, 4.051068, 8.276036], [-0.0, 4.051068, 11.062069], [2.338885, 4.051068, 12.338105], [2.338886, 0.0, 7.0], [0.0, 0.0, 8.276036], [0.0, 0.0, 11.062069], [2.338886, 0.0, 12.338105], [-1.169443, 2.025534, 7.0], [3.508328, 2.025534, 8.276036], [3.508328, 2.025534, 11.062069], [-1.169443, 2.025534, 12.338105], [0.31, 2.195534, 19.358158], [-1.444164, 3.208301, 17.562632], [0.31, 2.195534, 15.767105], [3.818328, 2.195534, 19.358158], [2.064164, 3.208301, 17.562632], [3.818328, 2.195534, 15.767105], [-1.444164, 5.233835, 19.358158], [0.31, 0.17, 17.562632], [-1.444164, 5.233835, 15.767105], [2.064164, 5.233835, 19.358158], [3.818328, 0.17, 17.562632], [2.064164, 5.233835, 15.767105]]}, "relaxed": {"symbols": ["Se", "In", "In", "Se", "Se", "In", "In", "Se", "Se", "In", "In", "Se", "Te", "Mo", "Te", "Te", "Mo", "Te", "Te", "Mo", "Te", "Te", "Mo", "Te"], "cell": [[7.016657, 0.0, 0.0], [-3.508328, 6.076602, 0.0], [0.0, 0.0, 26.660683]], "positions": [[2.338612, 4.051352, 7.000067], [-8.8e-05, 4.051044, 8.258906], [0.000378, 4.050374, 11.059949], [2.33977, 4.047201, 12.322277], [2.338603, -0.000273, 7.000218], [-0.000155, -5.1e-05, 8.258829], [-0.000167, 0.0007, 11.060239], [2.340641, 0.004005, 12.319577], [5.847655, 2.02551, 7.0], [3.508486, 2.025614, 8.259826], [3.507825, 2.025629, 11.058274], [5.8446, 2.025567, 12.323665], [0.310219, 2.195587, 19.660449], [-1.443923, 3.206683, 17.852461], [0.313302, 2.196281, 16.042507], [3.818239, 2.195517, 19.660318], [2.06474, 3.209128, 17.85182], [3.817151, 2.195559, 16.039855], [-1.444195, 5.23361, 19.660683], [0.310233, 0.170404, 17.852991], [-1.445225, 5.229458, 16.048367], [2.064141, 5.234031, 19.66053], [3.81772, 0.17036, 17.852581], [2.063051, 5.237196, 16.044905]]}}, "notes_on_the_results": {"warnings": ["One barrier is too near zero for this method to settle the type of alignment."]}, "run_times": ["r²SCAN+rVV10 relaxation of a free sheet in VASP, on 8×8 k-points (4 atoms): 367 s on 16 vCPUs (AMD EPYC).", "r²SCAN and HSE06 bands of a free sheet in VASP, on 12×12 k-points (4 atoms): 353 s on 16 vCPUs (AMD EPYC).", "r²SCAN bands of a free sheet with spin–orbit coupling in VASP, on 24×24 k-points (4 atoms): 667 s on 16 vCPUs (AMD EPYC).", "r²SCAN+rVV10 relaxation of a free sheet in VASP, on 9×9 k-points (3 atoms): 271 s on 16 vCPUs (Intel Xeon).", "r²SCAN and HSE06 bands of a free sheet in VASP, on 18×18 k-points (3 atoms): 262 s on 16 vCPUs (Intel Xeon).", "r²SCAN bands of a free sheet with spin–orbit coupling in VASP, on 36×36 k-points (3 atoms): 440 s on 16 vCPUs (Intel Xeon).", "r²SCAN+rVV10 search for the stack's spacing in VASP, on 3×3 k-points (24 atoms): 1,243 s on 16 vCPUs (AMD EPYC).", "r²SCAN+rVV10 relaxation of the stack in VASP, on 3×3 k-points (24 atoms): 544 s on 16 vCPUs (AMD EPYC).", "r²SCAN+rVV10 energy and dipole of the stack in VASP, on 3×3 k-points (24 atoms): 271 s on 16 vCPUs (AMD EPYC).", "r²SCAN+rVV10 energy and dipole of the stack's lower sheet in VASP, on 3×3 k-points (12 atoms): 160 s on 16 vCPUs (AMD EPYC).", "r²SCAN+rVV10 energy and dipole of the stack's upper sheet in VASP, on 3×3 k-points (12 atoms): 186 s on 16 vCPUs (AMD EPYC)."]}